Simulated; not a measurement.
{"formula": "Ba3MnUS6", "space_group": "R-3c", "property": "infrared spectrum", "method": {"name": "r²SCAN+rVV10, from the harmonic vibrations at Γ and the Born charges, with those charges from Berry phases, and with the electronic permittivity in HSE06", "program": "dft", "known_error": "In our tests of r²SCAN on 200 measured infrared and Raman lines of 41 crystals, half of the frequencies were within 1.6% and nine in ten within 7%, soft ones worst, but no intensity was compared with a measurement; none of those tests was on a magnet."}, "notes": ["By symmetry, the optical modes are 4A1g + 10Eg, seen in Raman spectra alone; 6A2u + 11Eu, seen in infrared spectra alone; and 5A1u + 6A2g, seen in neither.", "Only a few kinds of bond are examined in naming a mode's motion, so it may also stretch others.", "The magnetic order has less symmetry than the atoms, and the modes are averaged over its domains, so any splitting that it causes is left out.", "The lines are at their harmonic, transverse frequencies. Stability away from Γ wasn't calculated. Intensities are areas, averaged over directions and for a mole of the formula as it's written. A relative one has the largest as 100, and is null where symmetry forbids the line. Brackets give the direction of the field that is absorbed. Only the main shares of the kinetic energy are given.", "The values leave out spin–orbit coupling.", "The remaining notes are on the crystal's structure and ground state.", "A partly filled 5f shell has several states in r²SCAN, and a calculation can end in one that is up to 0.1 eV per atom above the lowest, with another gap and another ranking of the magnetic orders.", "The ground state's moments on uranium are the spins alone, without the orbital moments that spin–orbit coupling brings. The real moments on uranium, and their order, may be quite different, or they may vanish.", "r²SCAN puts the filled 5f levels of uranium too high and the empty ones too low, so the real gap may be much wider than r²SCAN's.", "With spin–orbit coupling a gap in r²SCAN+rVV10 is usually too narrow, so it needn't be nearer the real one than the gap without.", "r²SCAN+rVV10 can choose the wrong magnetic order, or give one to a crystal that really has none."], "caution": "Some of these results are doubtful; see the notes after them.", "values": {"infrared_active_lines": 17, "strongest_line_cm-1": 173, "its_intensity_km_per_mol": 2011, "total_intensity_km_per_mol": 5148, "highest_polar_longitudinal_frequency_cm-1": 302, "lines": [{"frequency_cm-1": 62, "symmetry": "Eg", "relative_intensity": null, "raman_active": true, "kinetic_energy": "U 62%, Ba 27%"}, {"frequency_cm-1": 73, "symmetry": "A2g", "relative_intensity": null, "raman_active": false, "kinetic_energy": "Ba 79%, U 20%"}, {"frequency_cm-1": 75, "symmetry": "A1g", "relative_intensity": null, "raman_active": true, "kinetic_energy": "Ba 93%"}, {"frequency_cm-1": 79, "symmetry": "Eg", "relative_intensity": null, "raman_active": true, "kinetic_energy": "Ba 98%"}, {"frequency_cm-1": 79, "symmetry": "A2g", "relative_intensity": null, "raman_active": false, "kinetic_energy": "Ba 58%, U 34%"}, {"frequency_cm-1": 79, "symmetry": "Eu (⊥ c)", "relative_intensity": 0, "raman_active": false, "kinetic_energy": "Ba 97%"}, {"frequency_cm-1": 82, "symmetry": "A2u (∥ c)", "relative_intensity": 0, "raman_active": false, "kinetic_energy": "Ba 96%"}, {"frequency_cm-1": 88, "symmetry": "Eg", "relative_intensity": null, "raman_active": true, "kinetic_energy": "Ba 85%"}, {"frequency_cm-1": 88, "symmetry": "A2u (∥ c)", "relative_intensity": 0, "raman_active": false, "kinetic_energy": "Ba 46%, U 40%"}, {"frequency_cm-1": 91, "symmetry": "Eu (⊥ c)", "relative_intensity": 0, "raman_active": false, "kinetic_energy": "Ba 57%, Mn 29%"}, {"frequency_cm-1": 93, "symmetry": "Eu (⊥ c)", "relative_intensity": 4, "raman_active": false, "kinetic_energy": "U 52%, Ba 23%, Mn 22%"}, {"frequency_cm-1": 98, "symmetry": "A1u", "relative_intensity": null, "raman_active": false, "kinetic_energy": "Ba 88%"}, {"frequency_cm-1": 116, "symmetry": "Eu (⊥ c)", "relative_intensity": 0, "raman_active": false, "kinetic_energy": "Mn 45%, Ba 33%, S 21%"}, {"frequency_cm-1": 116, "symmetry": "Eg", "relative_intensity": null, "raman_active": true, "kinetic_energy": "Ba 83%"}, {"frequency_cm-1": 120, "symmetry": "A2g", "relative_intensity": null, "raman_active": false, "kinetic_energy": "Ba 60%, U 32%"}, {"frequency_cm-1": 127, "symmetry": "Eu (⊥ c)", "relative_intensity": 22, "raman_active": false, "kinetic_energy": "Mn 45%, Ba 39%, S 16%"}, {"frequency_cm-1": 137, "symmetry": "A2u (∥ c)", "relative_intensity": 3, "raman_active": false, "kinetic_energy": "S 96%"}, {"frequency_cm-1": 141, "symmetry": "A2g", "relative_intensity": null, "raman_active": false, "kinetic_energy": "S 98%"}, {"frequency_cm-1": 145, "symmetry": "A1g", "relative_intensity": null, "raman_active": true, "kinetic_energy": "S 94%"}, {"frequency_cm-1": 146, "symmetry": "A1u", "relative_intensity": null, "raman_active": false, "kinetic_energy": "S 89%"}, {"frequency_cm-1": 159, "symmetry": "Eu (⊥ c)", "relative_intensity": 0, "raman_active": false, "kinetic_energy": "S 76%, Mn 23%"}, {"frequency_cm-1": 163, "symmetry": "A1u", "relative_intensity": null, "raman_active": false, "kinetic_energy": "Mn 68%, S 21%"}, {"frequency_cm-1": 168, "symmetry": "Eg", "relative_intensity": null, "raman_active": true, "kinetic_energy": "S 96%"}, {"frequency_cm-1": 169, "symmetry": "A2u (∥ c)", "relative_intensity": 8, "raman_active": false, "kinetic_energy": "Mn 76%, U 17%"}, {"frequency_cm-1": 171, "symmetry": "Eu (⊥ c)", "relative_intensity": 40, "raman_active": false, "kinetic_energy": "S 76%, Mn 17%"}, {"frequency_cm-1": 173, "symmetry": "A2u (∥ c)", "relative_intensity": 100, "raman_active": false, "kinetic_energy": "S 79%"}, {"frequency_cm-1": 178, "symmetry": "Eg", "relative_intensity": null, "raman_active": true, "kinetic_energy": "S 94%"}, {"frequency_cm-1": 190, "symmetry": "Eg", "relative_intensity": null, "raman_active": true, "kinetic_energy": "S 97%"}, {"frequency_cm-1": 211, "symmetry": "Eu (⊥ c)", "relative_intensity": 0, "raman_active": false, "kinetic_energy": "S 97%", "motion": "stretches Mn–S"}, {"frequency_cm-1": 215, "symmetry": "Eg", "relative_intensity": null, "raman_active": true, "kinetic_energy": "S 98%"}, {"frequency_cm-1": 234, "symmetry": "Eu (⊥ c)", "relative_intensity": 29, "raman_active": false, "kinetic_energy": "S 91%", "motion": "stretches Mn–S"}, {"frequency_cm-1": 239, "symmetry": "A1u", "relative_intensity": null, "raman_active": false, "kinetic_energy": "S 84%, Mn 16%", "motion": "stretches Mn–S"}, {"frequency_cm-1": 241, "symmetry": "Eg", "relative_intensity": null, "raman_active": true, "kinetic_energy": "S 96%", "motion": "stretches U–S"}, {"frequency_cm-1": 243, "symmetry": "A2g", "relative_intensity": null, "raman_active": false, "kinetic_energy": "S 86%", "motion": "stretches U–S"}, {"frequency_cm-1": 244, "symmetry": "Eu (⊥ c)", "relative_intensity": 32, "raman_active": false, "kinetic_energy": "S 93%", "motion": "stretches U–S"}, {"frequency_cm-1": 261, "symmetry": "Eg", "relative_intensity": null, "raman_active": true, "kinetic_energy": "S 95%", "motion": "stretches U–S"}, {"frequency_cm-1": 265, "symmetry": "A2u (∥ c)", "relative_intensity": 5, "raman_active": false, "kinetic_energy": "S 93%", "motion": "stretches U–S and Mn–S"}, {"frequency_cm-1": 265, "symmetry": "Eu (⊥ c)", "relative_intensity": 10, "raman_active": false, "kinetic_energy": "S 94%", "motion": "stretches U–S"}, {"frequency_cm-1": 266, "symmetry": "A1g", "relative_intensity": null, "raman_active": true, "kinetic_energy": "S 99%"}, {"frequency_cm-1": 272, "symmetry": "A2g", "relative_intensity": null, "raman_active": false, "kinetic_energy": "S 99%"}, {"frequency_cm-1": 318, "symmetry": "A1u", "relative_intensity": null, "raman_active": false, "kinetic_energy": "S 100%", "motion": "stretches U–S"}, {"frequency_cm-1": 319, "symmetry": "A1g", "relative_intensity": null, "raman_active": true, "kinetic_energy": "S 100%", "motion": "stretches U–S"}]}, "structure": {"cell": {"a": 12.041, "c": 13.624}, "sites": [["Ba", "18e", 0.3802, 0, 0.25], ["Mn", "6b", 0, 0, 0], ["U", "6a", 0, 0, 0.25], ["S", "36f", 0.0258, 0.1805, 0.3825]], "relaxed_in": "r²SCAN+rVV10", "starting_structure": "a calculated one from the Materials Project"}, "ground_state": {"method": "r²SCAN+rVV10", "program": "dft", "energy_above_hull_meV_per_atom": 0, "magnetic_order": "antiferromagnetic", "kind_of_order_is_decided_in_this_method": false}, "notes_on_the_results": {"notes": ["The field's k-mesh was a little too coarse. So HSE06's response is corrected by half of the change that PBEsol+U shows from that mesh to a converged one, since HSE06's electronic permittivity changed by about that share in our tests. Uncorrected, the mean electronic permittivity is 5.65. In our tests HSE06's electronic permittivity was 5% below the measured one in MnO, and 7 to 25% below PBEsol+U's in four oxides.", "The Born charges, as means over directions and each element's atoms, are 2.82 for Ba, 2.36 for Mn, 4.71 for U and −2.59 for S. A line's dipole needn't follow from the mean Born charges, since their principal values run from 1.64 to 3.81 for Mn, from 3.48 to 7.18 for U and from −3.57 to −1.82 for S.", "The remaining notes are on the crystal's structure and ground state.", "The magnetic order is undecided, since the states that were compared may fill their orbitals differently.", "The ground state's band edges weren't searched for again with spin–orbit coupling, so its gap with that may be too wide."]}, "run_times": {"this_property": ["r²SCAN+rVV10 finite-difference Γ-point phonons with their ground state (44 atoms, 45 k-points, spin-polarised): 11 h on 16 vCPUs (Intel Xeon).", "r²SCAN+rVV10 single point with Berry-phase polarisation, 34 runs (44 atoms, 60 k-points, spin-polarised): 10 to 51 min each on 16 vCPUs, summing to 20 h.", "HSE06 single point (44 atoms, 12 k-points, spin-polarised): 81 min on 16 vCPUs (AMD EPYC).", "HSE06 DFPT permittivity and Born charges with their ground state (44 atoms, 12 k-points, spin-polarised): 12 h on 32 vCPUs (AMD EPYC).", "PBEsol+U single point, 3 runs (44 atoms, spin-polarised): from 24 s (12 k-points) to 97 s (45 k-points) on 16 vCPUs, summing to 2.6 min.", "PBEsol+U search for the lowest filling of the orbitals (44 atoms, 4 k-points, spin-polarised, light settings): 2.6 min on 4 vCPUs (AMD EPYC).", "PBEsol+U single point with band energies, 2 runs (44 atoms, 45 k-points, spin-polarised): 2.7 min (bands at 25 k-points) and 7.0 min (bands at 64 k-points) on 16 vCPUs (Intel Xeon).", "PBEsol+U DFPT permittivity and Born charges with their ground state (44 atoms, 12 k-points, spin-polarised): 48 min on 16 vCPUs (Intel Xeon).", "PBEsol+U DFPT permittivity and Born charges with their ground state (44 atoms, 16 k-points, 128-point k-mesh for the field's response in a reduced basis, spin-polarised): 23 min on 32 vCPUs (Intel Xeon).", "Together these used 918 vCPU-hours."]}}